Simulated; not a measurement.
{"material": "β-Al₀.₅Ga₁.₅O₃/β-AlIn₀.₂₅Ga₀.₇₅O₃ on β-Ga₂O₃(010)", "family": "junctions of β-Ga₂O₃'s alloys", "design": {"substrate": "beta-Ga2O3", "face": "010", "first": "beta-Al0.5Ga1.5O3", "second": "beta-AlIn0.25Ga0.75O3"}, "junction": "β-Al₀.₅Ga₁.₅O₃/β-AlIn₀.₂₅Ga₀.₇₅O₃ on β-Ga₂O₃(010)", "structure": "β-gallia", "substrate": "β-Ga₂O₃", "face": "(010)", "method": {"program": "dft", "version": "0.2.0 for most permittivities and relaxations of superlattices", "settings": "PAW at 520 eV. Each layer is relaxed in r²SCAN as a strained bulk crystal. Its band edges are those of a dielectric-dependent hybrid, which is PBE0 with its share of exact exchange set once to the inverse of the layer's electronic permittivity in r²SCAN. r²SCAN adds the shifts from a finer k-mesh and from spin–orbit coupling. The potentials at the atoms of an r²SCAN superlattice line up the two layers, whose middles are held while the interfaces relax, and the barriers are the mean of its two interfaces'."}, "check_against_measurements": {"summary": "The barrier for electrons was compared with 10 measured junctions of β-(Al,Ga)₂O₃ on β-Ga₂O₃ (Bhuiyan et al., 2020, 2021 and 2023; Wakabayashi et al., 2018), each a valence offset from photoemission plus measured gaps, with up to 52% Al, which was rounded to eighths. Its mean error was 0.07 eV in a value and 0.12 eV in a change between two junctions, but nine of the ten come from one laboratory and are uncertain by 0.15 to 0.2 eV, and four are on (100), which isn't offered here since its calculated value depends by up to 0.2 eV on where the alloy's cell is cut. The barrier for holes, on which the type of alignment rests, failed its check, and the face's effect, alloys with In or more Al, other substrates and the gaps are unchecked.", "properties": {"barrier for electrons": {"bar": "met", "least_change_taken_as_resolved": "0.2 eV"}}, "failed": {"barrier for holes": "an error in a change of 0.133 eV, against a bar of 0.06 and 0.125 for predicting no change"}}, "warnings": "An alloy is one small ordered cell, the interfaces are undoped, and the atoms don't vibrate. Whether a layer could be grown, or would relax its strain, separate or take another structure, is untested.", "definitions": "The barrier for electrons is the second layer's conduction edge less the first's, and that for holes is the first's valence edge less the second's. Of the four methods, the last is the result, and the only one that the check against measurements speaks of. The substrate only sets the lattice in the plane. Strain is positive under tension, against a lattice that in an alloy is interpolated linearly between calculated ones.", "barriers_from_the_first_layer_into_the_second_eV": {"r²SCAN": {"electrons": 0.144, "holes": 0.019}, "HSE06": {"electrons": 0.101, "holes": 0.039}, "dielectric-dependent hybrid": {"electrons": 0.15, "holes": 0.143}, "that hybrid with spin–orbit coupling": {"electrons": 0.15, "holes": 0.142}}, "calculated_alignment": "straddling (type I)", "layers": [{"material": "β-Al₀.₅Ga₁.₅O₃", "is_an_ordered_model_of_an_alloy": true, "strains_along_the_cell_vectors_in_the_plane_percent": [0.83, 0.92], "principal_strains_in_the_plane_percent": [0.82, 0.96], "strain_along_the_growth_percent": -0.83, "mean_bonds_A": {"Al–O": 1.945, "Ga–O": 1.995, "Ga–O in tetrahedra": 1.848}, "electronic_permittivity_r2scan": 3.57, "share_of_exact_exchange": 0.28, "orbitals_of_the_edges_r2scan": {"valence": {"O 2p": 0.983, "Ga 4p": 0.006, "Ga 3d": 0.006}, "conduction": {"O 2s": 0.303, "O 2p": 0.046, "Al 3s": 0.075, "Ga 4s": 0.559, "Ga 4p": 0.016}}, "gap_eV": {"r²SCAN": 3.278, "HSE06": 4.406, "dielectric-dependent hybrid": 5.439, "that hybrid with spin–orbit coupling": 5.44}, "structure_before_relaxing_A": {"symbols": ["O", "O", "O", "O", "O", "O", "O", "O", "O", "O", "O", "O", "Al", "Al", "Ga", "Ga", "Ga", "Ga", "Ga", "Ga"], "cell": [[5.809, 0.0, 0.0], [-2.925066, 11.899769, 0.0], [0.0, 0.0, 2.991042]], "positions": [[0.156354, 1.963462, 0.0], [2.764431, 2.05866, 0.0], [0.04208, 5.902285, 0.0], [2.841854, 5.997484, 0.0], [0.119503, 9.841109, 0.0], [2.72758, 9.936307, 0.0], [4.304387, 0.047599, 1.495521], [1.582036, 3.891225, 1.495521], [4.190113, 3.986423, 1.495521], [-1.306179, 7.913346, 1.495521], [1.301898, 8.008545, 1.495521], [-1.420453, 11.85217, 1.495521], [2.990452, 4.045922, 0.0], [-0.106518, 7.853848, 0.0], [1.356015, 1.903963, 1.495521], [1.527919, 9.995806, 1.495521], [4.354899, 1.070979, 0.0], [-1.470965, 10.82879, 0.0], [-0.008432, 4.878905, 1.495521], [2.892366, 7.020864, 1.495521]]}, "structure_after_relaxing_A": {"symbols": ["O", "O", "O", "O", "O", "O", "O", "O", "O", "O", "O", "O", "Al", "Al", "Ga", "Ga", "Ga", "Ga", "Ga", "Ga"], "cell": [[5.809, 0.0, 0.0], [-2.925066, 11.899769, 0.0], [0.0, 0.0, 2.982012]], "positions": [[0.155898, 1.981749, 0.0], [2.794061, 2.137197, 0.0], [0.035914, 5.950538, 0.0], [2.84802, 5.949231, 0.0], [0.089873, 9.762572, 0.0], [2.728036, 9.91802, 0.0], [4.297626, 0.031885, 1.491006], [1.61184, 3.928555, 1.491006], [4.146273, 4.044425, 1.491006], [-1.262339, 7.855344, 1.491006], [1.272094, 7.971214, 1.491006], [-1.413692, 11.867884, 1.491006], [2.977465, 4.0897, 0.0], [-0.093531, 7.810069, 0.0], [1.386395, 1.920402, 1.491006], [1.497539, 9.979367, 1.491006], [4.353545, 1.100213, 0.0], [-1.469611, 10.799557, 0.0], [-0.017654, 4.879998, 1.491006], [2.901588, 7.019771, 1.491006]]}}, {"material": "β-AlIn₀.₂₅Ga₀.₇₅O₃", "is_an_ordered_model_of_an_alloy": true, "strains_along_the_cell_vectors_in_the_plane_percent": [0.73, 0.34], "principal_strains_in_the_plane_percent": [0.07, 0.84], "strain_along_the_growth_percent": -0.52, "mean_bonds_A": {"In–O": 2.131, "Al–O": 1.952, "Ga–O in tetrahedra": 1.841, "Al–O in tetrahedra": 1.796}, "electronic_permittivity_r2scan": 3.4, "share_of_exact_exchange": 0.294, "orbitals_of_the_edges_r2scan": {"valence": {"O 2p": 0.98, "Al 3p": 0.007}, "conduction": {"O 2s": 0.285, "O 2p": 0.092, "In 5s": 0.166, "Al 3s": 0.137, "Al 3p": 0.008, "Ga 4s": 0.296, "Ga 4p": 0.013}}, "gap_eV": {"r²SCAN": 3.441, "HSE06": 4.546, "dielectric-dependent hybrid": 5.732, "that hybrid with spin–orbit coupling": 5.733}, "structure_before_relaxing_A": {"symbols": ["O", "O", "O", "O", "O", "O", "O", "O", "O", "O", "O", "O", "In", "Al", "Al", "Al", "Ga", "Al", "Ga", "Ga"], "cell": [[5.809, 0.0, 0.0], [-2.925066, 11.899769, 0.0], [0.0, 0.0, 3.012804]], "positions": [[0.156354, 1.963462, 0.0], [2.764431, 2.05866, 0.0], [0.04208, 5.902285, 0.0], [2.841854, 5.997484, 0.0], [0.119503, 9.841109, 0.0], [2.72758, 9.936307, 0.0], [4.304387, 0.047599, 1.506402], [1.582036, 3.891225, 1.506402], [4.190113, 3.986423, 1.506402], [-1.306179, 7.913346, 1.506402], [1.301898, 8.008545, 1.506402], [-1.420453, 11.85217, 1.506402], [2.990452, 4.045922, 0.0], [-0.106518, 7.853848, 0.0], [1.356015, 1.903963, 1.506402], [1.527919, 9.995806, 1.506402], [4.354899, 1.070979, 0.0], [-1.470965, 10.82879, 0.0], [-0.008432, 4.878905, 1.506402], [2.892366, 7.020864, 1.506402]]}, "structure_after_relaxing_A": {"symbols": ["O", "O", "O", "O", "O", "O", "O", "O", "O", "O", "O", "O", "In", "Al", "Al", "Al", "Ga", "Al", "Ga", "Ga"], "cell": [[5.809, 0.0, 0.0], [-2.925066, 11.899769, 0.0], [0.0, 0.0, 3.005435]], "positions": [[0.178785, 1.755214, -0.0], [2.671347, 1.874483, 0.0], [0.100165, 6.05882, -0.0], [2.87577, 6.191707, -0.0], [0.088729, 9.864299, 0.0], [2.702485, 9.982857, 0.0], [4.273405, -0.05353, 1.502718], [1.440109, 3.761839, 1.502718], [4.373211, 3.946846, 1.502718], [-1.20286, 7.980113, 1.502718], [1.291338, 8.136985, 1.502718], [-1.465114, 11.731685, 1.502718], [2.954364, 4.066224, 0.0], [-0.051966, 7.949889, -0.0], [1.311528, 1.721195, 1.502718], [1.49962, 10.028781, 1.502718], [4.322254, 0.987859, 0.0], [-1.497701, 10.780213, 0.0], [0.039388, 4.991616, 1.502718], [2.934486, 7.240595, 1.502718]]}}], "superlattice": {"thicknesses_A": {"β-Al₀.₅Ga₁.₅O₃": 10.4, "β-AlIn₀.₂₅Ga₀.₇₅O₃": 10.5}, "atoms_held": [2, 5, 9, 12, 16, 19, 22, 25, 29, 32, 36, 39, 44, 47, 50, 53, 58, 61, 64, 67, 71, 74, 78, 81, 85, 88, 93, 96, 100, 103, 107, 110, 113, 116, 121, 124, 127, 130, 135, 138], "structure_before_relaxing_A": {"symbols": ["O", "O", "O", "O", "O", "O", "O", "O", "O", "O", "O", "O", "O", "O", "O", "O", "O", "O", "O", "O", "O", "O", "O", "O", "O", "O", "O", "O", "O", "O", "O", "O", "O", "O", "O", "O", "O", "O", "O", "O", "O", "O", "Al", "Al", "Al", "Al", "Al", "Al", "Al", "Ga", "Ga", "Ga", "Ga", "Ga", "Ga", "Ga", "Ga", "Ga", "Ga", "Ga", "Ga", "Ga", "Ga", "Ga", "Ga", "Ga", "Ga", "Ga", "Ga", "Ga", "O", "O", "O", "O", "O", "O", "O", "O", "O", "O", "O", "O", "O", "O", "O", "O", "O", "O", "O", "O", "O", "O", "O", "O", "O", "O", "O", "O", "O", "O", "O", "O", "O", "O", "O", "O", "O", "O", "O", "O", "O", "O", "In", "In", "In", "Al", "Al", "Al", "Al", "Al", "Al", "Al", "Al", "Al", "Al", "Al", "Ga", "Ga", "Ga", "Al", "Al", "Al", "Al", "Ga", "Ga", "Ga", "Ga", "Ga", "Ga", "Ga"], "cell": [[5.809, 0.0, 0.0], [-2.925066, 11.899769, 0.0], [0.0, 0.0, 20.956064]], "positions": [[0.155898, 1.981749, 0.0], [0.155898, 1.981749, 2.982012], [0.155898, 1.981749, 5.964024], [0.155898, 1.981749, 8.946036], [2.794061, 2.137197, 2.982012], [2.794061, 2.137197, 5.964024], [2.794061, 2.137197, 8.946036], [0.035914, 5.950538, 0.0], [0.035914, 5.950538, 2.982012], [0.035914, 5.950538, 5.964024], [0.035914, 5.950538, 8.946036], [2.84802, 5.949231, 2.982012], [2.84802, 5.949231, 5.964024], [2.84802, 5.949231, 8.946036], [0.089873, 9.762572, 0.0], [0.089873, 9.762572, 2.982012], [0.089873, 9.762572, 5.964024], [0.089873, 9.762572, 8.946036], [2.728036, 9.91802, 2.982012], [2.728036, 9.91802, 5.964024], [2.728036, 9.91802, 8.946036], [4.297626, 0.031885, 1.491006], [4.297626, 0.031885, 4.473018], [4.297626, 0.031885, 7.45503], [1.61184, 3.928555, 1.491006], [1.61184, 3.928555, 4.473018], [1.61184, 3.928555, 7.45503], [1.61184, 3.928555, 10.437042], [4.146273, 4.044425, 1.491006], [4.146273, 4.044425, 4.473018], [4.146273, 4.044425, 7.45503], [-1.262339, 7.855344, 1.491006], [-1.262339, 7.855344, 4.473018], [-1.262339, 7.855344, 7.45503], [-1.262339, 7.855344, 10.437042], [1.272094, 7.971214, 1.491006], [1.272094, 7.971214, 4.473018], [1.272094, 7.971214, 7.45503], [-1.413692, 11.867884, 1.491006], [-1.413692, 11.867884, 4.473018], [-1.413692, 11.867884, 7.45503], [-1.413692, 11.867884, 10.437042], [2.977465, 4.0897, 0.0], [2.977465, 4.0897, 2.982012], [2.977465, 4.0897, 5.964024], [2.977465, 4.0897, 8.946036], [-0.093531, 7.810069, 2.982012], [-0.093531, 7.810069, 5.964024], [-0.093531, 7.810069, 8.946036], [1.386395, 1.920402, 1.491006], [1.386395, 1.920402, 4.473018], [1.386395, 1.920402, 7.45503], [1.497539, 9.979367, 1.491006], [1.497539, 9.979367, 4.473018], [1.497539, 9.979367, 7.45503], [1.497539, 9.979367, 10.437042], [4.353545, 1.100213, 0.0], [4.353545, 1.100213, 2.982012], [4.353545, 1.100213, 5.964024], [4.353545, 1.100213, 8.946036], [-1.469611, 10.799557, 2.982012], [-1.469611, 10.799557, 5.964024], [-1.469611, 10.799557, 8.946036], [-0.017654, 4.879998, 1.491006], [-0.017654, 4.879998, 4.473018], [-0.017654, 4.879998, 7.45503], [2.901588, 7.019771, 1.491006], [2.901588, 7.019771, 4.473018], [2.901588, 7.019771, 7.45503], [2.901588, 7.019771, 10.437042], [0.178785, 1.755214, 11.939759], [0.178785, 1.755214, 14.945194], [0.178785, 1.755214, 17.950629], [2.671347, 1.874483, 11.939759], [2.671347, 1.874483, 14.945194], [2.671347, 1.874483, 17.950629], [2.671347, 1.874483, -0.0], [0.100165, 6.05882, 11.939759], [0.100165, 6.05882, 14.945194], [0.100165, 6.05882, 17.950629], [2.87577, 6.191707, 11.939759], [2.87577, 6.191707, 14.945194], [2.87577, 6.191707, 17.950629], [2.87577, 6.191707, -0.0], [0.088729, 9.864299, 11.939759], [0.088729, 9.864299, 14.945194], [0.088729, 9.864299, 17.950629], [2.702485, 9.982857, 11.939759], [2.702485, 9.982857, 14.945194], [2.702485, 9.982857, 17.950629], [2.702485, 9.982857, -0.0], [1.348339, 11.846239, 10.437042], [1.348339, 11.846239, 13.442477], [1.348339, 11.846239, 16.447912], [1.348339, 11.846239, 19.453347], [1.440109, 3.761839, 13.442477], [1.440109, 3.761839, 16.447912], [1.440109, 3.761839, 19.453347], [4.373211, 3.946846, 10.437042], [4.373211, 3.946846, 13.442477], [4.373211, 3.946846, 16.447912], [4.373211, 3.946846, 19.453347], [-1.20286, 7.980113, 13.442477], [-1.20286, 7.980113, 16.447912], [-1.20286, 7.980113, 19.453347], [1.291338, 8.136985, 10.437042], [1.291338, 8.136985, 13.442477], [1.291338, 8.136985, 16.447912], [1.291338, 8.136985, 19.453347], [-1.465114, 11.731685, 13.442477], [-1.465114, 11.731685, 16.447912], [-1.465114, 11.731685, 19.453347], [2.954364, 4.066224, 11.939759], [2.954364, 4.066224, 14.945194], [2.954364, 4.066224, 17.950629], [-0.051966, 7.949889, 11.939759], [-0.051966, 7.949889, 14.945194], [-0.051966, 7.949889, 17.950629], [-0.051966, 7.949889, -0.0], [1.311528, 1.721195, 10.437042], [1.311528, 1.721195, 13.442477], [1.311528, 1.721195, 16.447912], [1.311528, 1.721195, 19.453347], [1.49962, 10.028781, 13.442477], [1.49962, 10.028781, 16.447912], [1.49962, 10.028781, 19.453347], [4.322254, 0.987859, 11.939759], [4.322254, 0.987859, 14.945194], [4.322254, 0.987859, 17.950629], [-1.497701, 10.780213, 11.939759], [-1.497701, 10.780213, 14.945194], [-1.497701, 10.780213, 17.950629], [-1.497701, 10.780213, -0.0], [0.039388, 4.991616, 10.437042], [0.039388, 4.991616, 13.442477], [0.039388, 4.991616, 16.447912], [0.039388, 4.991616, 19.453347], [2.934486, 7.240595, 13.442477], [2.934486, 7.240595, 16.447912], [2.934486, 7.240595, 19.453347]]}, "structure_after_relaxing_A": {"symbols": ["O", "O", "O", "O", "O", "O", "O", "O", "O", "O", "O", "O", "O", "O", "O", "O", "O", "O", "O", "O", "O", "O", "O", "O", "O", "O", "O", "O", "O", "O", "O", "O", "O", "O", "O", "O", "O", "O", "O", "O", "O", "O", "Al", "Al", "Al", "Al", "Al", "Al", "Al", "Ga", "Ga", "Ga", "Ga", "Ga", "Ga", "Ga", "Ga", "Ga", "Ga", "Ga", "Ga", "Ga", "Ga", "Ga", "Ga", "Ga", "Ga", "Ga", "Ga", "Ga", "O", "O", "O", "O", "O", "O", "O", "O", "O", "O", "O", "O", "O", "O", "O", "O", "O", "O", "O", "O", "O", "O", "O", "O", "O", "O", "O", "O", "O", "O", "O", "O", "O", "O", "O", "O", "O", "O", "O", "O", "O", "O", "In", "In", "In", "Al", "Al", "Al", "Al", "Al", "Al", "Al", "Al", "Al", "Al", "Al", "Ga", "Ga", "Ga", "Al", "Al", "Al", "Al", "Ga", "Ga", "Ga", "Ga", "Ga", "Ga", "Ga"], "cell": [[5.809, 0.0, 0.0], [-2.925066, 11.899769, 0.0], [0.0, 0.0, 20.956064]], "positions": [[0.184176, 1.856585, -0.080534], [0.168535, 1.951463, 2.95657], [0.155898, 1.981749, 5.964024], [0.19996, 1.867672, 9.011323], [2.786733, 2.12551, 2.966379], [2.794061, 2.137197, 5.964024], [2.766271, 2.086344, 8.988155], [0.057101, 6.014824, 0.017309], [0.035402, 5.960693, 2.980933], [0.035914, 5.950538, 5.964024], [0.058615, 6.002355, 8.922042], [2.837169, 5.950991, 2.974637], [2.84802, 5.949231, 5.964024], [2.841315, 5.958687, 8.96602], [0.058752, 9.820066, -0.043784], [0.091411, 9.766752, 2.980061], [0.089873, 9.762572, 5.964024], [0.094991, 9.782379, 8.935466], [2.723294, 9.932016, 2.966749], [2.728036, 9.91802, 5.964024], [2.731684, 9.914053, 8.966666], [4.284213, 0.035076, 1.487123], [4.297626, 0.031885, 4.473018], [4.304653, 0.037725, 7.454174], [1.595849, 3.910802, 1.484343], [1.61184, 3.928555, 4.473018], [1.6044, 3.91783, 7.450783], [1.526564, 3.822021, 10.306043], [4.139, 4.04579, 1.518523], [4.146273, 4.044425, 4.473018], [4.146873, 4.038238, 7.425183], [-1.272893, 7.878613, 1.488953], [-1.262339, 7.855344, 4.473018], [-1.268883, 7.86176, 7.448429], [-1.2414, 7.91493, 10.426626], [1.278792, 8.007803, 1.466474], [1.272094, 7.971214, 4.473018], [1.275177, 7.982057, 7.453487], [-1.425946, 11.795162, 1.405118], [-1.413692, 11.867884, 4.473018], [-1.409556, 11.851225, 7.466354], [-1.441366, 11.818934, 10.520359], [2.949332, 4.062628, 0.060529], [2.967834, 4.08082, 2.993199], [2.977465, 4.0897, 5.964024], [2.956054, 4.061633, 8.878523], [-0.098151, 7.830771, 2.982497], [-0.093531, 7.810069, 5.964024], [-0.088415, 7.85864, 8.928086], [1.374836, 1.860211, 1.446789], [1.386395, 1.920402, 4.473018], [1.376299, 1.888266, 7.476214], [1.516765, 10.002552, 1.446977], [1.497539, 9.979367, 4.473018], [1.502908, 9.992597, 7.46388], [1.51415, 10.006223, 10.480972], [4.341045, 1.063985, -0.030909], [4.351127, 1.09461, 2.97884], [4.353545, 1.100213, 5.964024], [4.350348, 1.094044, 8.955457], [-1.466393, 10.806154, 2.958593], [-1.469611, 10.799557, 5.964024], [-1.469196, 10.808259, 8.982713], [-0.026112, 4.898059, 1.484522], [-0.017654, 4.879998, 4.473018], [-0.022895, 4.891662, 7.457788], [2.896651, 7.022411, 1.482607], [2.901588, 7.019771, 4.473018], [2.897652, 7.021987, 7.456334], [2.914357, 7.114858, 10.407404], [0.184782, 1.837172, 11.950369], [0.178785, 1.755214, 14.945194], [0.177675, 1.801998, 17.951684], [2.688772, 1.910952, 11.951009], [2.671347, 1.874483, 14.945194], [2.682294, 1.892167, 17.944981], [2.761956, 2.075372, -0.057471], [0.057811, 5.991671, 11.913044], [0.100165, 6.05882, 14.945194], [0.062713, 6.006049, 17.984144], [2.855838, 6.169971, 11.968297], [2.87577, 6.191707, 14.945194], [2.853376, 6.170847, 17.925401], [2.834284, 5.96649, -0.031272], [0.06469, 9.83696, 11.969616], [0.088729, 9.864299, 14.945194], [0.079202, 9.848494, 17.969889], [2.736587, 9.981152, 12.01439], [2.702485, 9.982857, 14.945194], [2.697194, 10.001092, 17.941313], [2.729231, 9.986105, -0.087877], [1.353462, 11.909566, 10.429786], [1.350568, 11.850798, 13.434853], [1.348339, 11.846239, 16.447912], [1.340986, 11.855095, 19.46233], [1.460384, 3.768003, 13.424614], [1.440109, 3.761839, 16.447912], [1.519928, 3.818404, 19.580878], [4.250314, 4.001243, 10.217631], [4.368057, 3.93587, 13.419575], [4.373211, 3.946846, 16.447912], [4.240653, 4.0095, 19.66792], [-1.200207, 7.957012, 13.442057], [-1.20286, 7.980113, 16.447912], [-1.240859, 7.915162, 19.463218], [1.271786, 8.030093, 10.450624], [1.284309, 8.12603, 13.447042], [1.291338, 8.136985, 16.447912], [1.288578, 8.09152, 19.450983], [-1.456696, 11.760951, 13.462881], [-1.465114, 11.731685, 16.447912], [-1.442367, 11.782598, 19.429889], [2.985058, 4.08014, 11.876076], [2.954364, 4.066224, 14.945194], [2.976969, 4.069906, 18.003676], [-0.074734, 7.89492, 11.92654], [-0.051966, 7.949889, 14.945194], [-0.068537, 7.911547, 17.971585], [-0.088978, 7.880754, 0.005609], [1.361409, 1.817556, 10.470848], [1.323704, 1.757505, 13.455622], [1.311528, 1.721195, 16.447912], [1.357003, 1.792466, 19.430572], [1.493574, 10.020386, 13.463417], [1.49962, 10.028781, 16.447912], [1.489861, 10.007587, 19.425513], [4.345619, 1.021876, 11.951699], [4.322254, 0.987859, 14.945194], [4.335294, 0.98703, 17.953284], [-1.482067, 10.801876, 11.978157], [-1.497701, 10.780213, 14.945194], [-1.497368, 10.787221, 17.950355], [-1.485081, 10.792001, -0.056833], [0.01427, 4.92223, 10.396331], [0.04337, 4.975128, 13.446494], [0.039388, 4.991616, 16.447912], [0.010213, 4.927189, 19.501236], [2.929413, 7.23914, 13.445774], [2.934486, 7.240595, 16.447912], [2.906897, 7.125936, 19.483896]]}}, "run_times": ["r²SCAN relaxation of a strained layer in the DFT code (20 atoms): 44 s on 16 vCPUs (AMD EPYC).", "r²SCAN bands and permittivity of a strained layer in the DFT code (20 atoms): 293 s on 16 vCPUs (AMD EPYC).", "r²SCAN, HSE06, dielectric-dependent hybrid and spin–orbit levels of a strained layer in the DFT code (20 atoms): 68 s on 16 vCPUs (AMD EPYC).", "r²SCAN relaxation of a strained layer in the DFT code (20 atoms): 32 s on 16 vCPUs (AMD EPYC).", "r²SCAN bands and permittivity of a strained layer in the DFT code (20 atoms): 92 s on 16 vCPUs (AMD EPYC).", "r²SCAN, HSE06, dielectric-dependent hybrid and spin–orbit levels of a strained layer in the DFT code (20 atoms): 115 s on 16 vCPUs (Intel Xeon).", "r²SCAN relaxation of the superlattice (140 atoms): 181 s on 16 vCPUs (Intel Xeon)."]}